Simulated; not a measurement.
{"formula": "SrMnSnBr6", "space_group": "P-31c", "property": "magnetic ground state among collinear orders", "method": {"name": "r²SCAN+U+rVV10 (U = 1.7 eV on Mn)", "program": "dft", "known_error": "On oxides and halides with a U in our tests, it told rightly whether a magnet has a net moment or is an antiferromagnet in 158 of 184, missed measured ordered moments by 0.3 μB on average, and gave an order to 10 of 11 that really have none. Its competing phases and elements may have used any of our builds. Put on one zero, their energies agreed within 0.13 meV per atom in nine of ten, but about one magnetic run in fifty ended in another state."}, "notes": ["The moments are spins alone, and a site's is that within a sphere whose radius is about 0.4 of its atom's shortest bond.", "The values with spin–orbit coupling rest on a further run, with no atom moved and the spins started along c. All the others leave it out.", "In our tests on five chlorides and bromides, the gap in r²SCAN with a U was up to 1.5 eV too narrow.", "With spin–orbit coupling a gap in r²SCAN+U+rVV10 is usually too narrow, so it needn't be nearer the real one than the gap without."], "caution": "Some of these results are doubtful; see the notes after them.", "structure": {"cell": {"a": 7.274, "c": 12.667}, "sites": [["Sr", "2c", "1/3", "2/3", 0.25], ["Mn", "2d", "2/3", "1/3", 0.25], ["Sn", "2b", 0, 0, 0], ["Br", "12i", 0.0347, 0.3627, 0.6253]], "relaxed_in": "r²SCAN+U+rVV10 (U = 1.7 eV on Mn)", "starting_structure": "a calculated one from the Alexandria database"}, "values": {"magnetic_order": "antiferromagnetic", "kind_of_order_is_decided_in_this_method": true, "net_moment_μB_per_formula_unit": 0.0, "site_moments_μB": {"Mn": [4.56, -4.56]}, "with_spin_orbit": {"sizes_of_spin_moments_μB": {"Mn": 4.56}}, "without_it_on_the_same_k_points": {"sizes_of_spin_moments_μB": {"Mn": 4.56}}, "list_of_orders": [{"order": "spins opposed in 2/3 of the Mn–Mn pairs at 7.27 Å and 1/3 at 7.60 Å", "energy_meV_per_magnetic_atom": -2.0}, {"order": "the ground state's order (spins opposed in none of the Mn–Mn pairs at 7.27 Å and all at 7.60 Å)", "energy_meV_per_magnetic_atom": -1.8}, {"order": "spins opposed in 2/3 of the Mn–Mn pairs at 7.27 Å and half at 7.60 Å", "energy_meV_per_magnetic_atom": -1.3}, {"order": "spins opposed in none of the Mn–Mn pairs at 7.27 Å and half at 7.60 Å", "energy_meV_per_magnetic_atom": -0.9}, {"order": "parallel spins", "energy_meV_per_magnetic_atom": 0}]}, "ground_state": {"method": "r²SCAN+U+rVV10", "program": "dft", "energy_above_hull_meV_per_atom": 62}, "notes_on_the_results": {"notes": ["By their coarse meshes of k-points, the list's energies can be several meV off.", "Spins are parallel out to 7.27 Å, and opposed in all of the Mn–Mn pairs at 7.60 Å and in all at 10.52 Å. The spins form alternating (001) layers, 6.3 Å apart. With its spins parallel, the net moment is 5.00 μB per formula unit, which counts the spin outside the spheres too. The spins lie 7.3 Å or more apart and hardly couple, so they would be paramagnetic at all but the lowest temperatures.", "This is the lowest state found from six collinear starts. The list's distances and energies, per Mn, are from rougher runs with fewer k-points, on the structure relaxed from parallel spins. With the full k-points, and relaxed only where that promised a gain, this state lies 1.8 meV per Mn below parallel spins. Relaxing this order promised next to no gain, so its structure is the one to which the parallel start relaxed. The order that is lowest in the list has no final run to set against this one, so the pattern of the opposed spins is in doubt. The list leaves out further states, from −0.6 up."]}}